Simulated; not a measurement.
{"formula": "SrY2RhO6", "space_group": "P2_1/c", "property": "dielectric response", "method": {"name": "r²SCAN finite displacements for the vibrations and the Born charges, by forces and Berry phases, and HSE06 perturbation theory for the electronic permittivity, at 0 K, in its magnetic order", "program": "dft", "known_error": "In our tests of this method on magnetic insulators in which HSE06 gave a value, most of them with a U, the electronic permittivity was typically 5% from the measured one (12 crystals, whose mean errors reached 10%), and the static one typically 7% (15, many measured at room temperature, whose mean errors reached 21%), but no tested crystal had a moment on a 4d or 5d metal."}, "notes": ["Perturbation theory here doesn't take r²SCAN with spin, so the electronic permittivity is HSE06's, on the same structure.", "The indices and the reflectance, at normal incidence, hold well below the gap and above the vibrations, and the polarisability is by Clausius and Mossotti's relation. A single permittivity is a mean over directions, and the single index and the reflectance follow from the mean electronic permittivity. The principal indices are listed lowest first, and the birefringence is their spread.", "Tensors have x along a and y in the plane of a and b, and a Born tensor is that of the atom at its site's listed position, with a row for each direction of the field. An element's sites are numbered in the structure's order.", "The listed frequencies are harmonic, at Γ and transverse, with each degenerate set given once. Stability away from Γ wasn't calculated.", "The remaining notes are on the crystal's structure and ground state.", "r²SCAN can choose the wrong magnetic order, or give one to a crystal that really has none."], "caution": "Some of these results are doubtful; see the notes after them.", "values": {"static_permittivity": null, "electronic_permittivity": 4.64, "ionic_permittivity": null, "refractive_index": 2.15, "principal_refractive_indices": [2.074, 2.144, 2.238], "birefringence": 0.164, "reflectance_below_the_gap": 0.134, "electronic_polarisability_Å3_per_formula_unit": 17.8, "static_permittivity_tensor": null, "electronic_permittivity_tensor": [[4.99, 0, 0.11], [0, 4.6, 0], [0.11, 0, 4.32]], "born_charges_e": [{"site": "Y", "mean": 3.91, "tensor": [[4.28, 0.18, 0.34], [0.4, 3.9, -0.19], [0.04, 0.22, 3.54]]}, {"site": "Sr", "mean": 2.83, "tensor": [[2.59, 0.41, -0.18], [0.02, 3.39, 0.32], [0.22, 0.27, 2.51]]}, {"site": "Rh", "mean": 3.97, "tensor": [[5.12, -0.07, 0.41], [0.18, 3.73, 0.29], [0.67, 0.68, 3.07]]}, {"site": "O1", "mean": -2.58, "tensor": [[-3.5, 0.7, -0.5], [0.6, -2.31, 0.05], [-0.28, -0.2, -1.94]]}, {"site": "O2", "mean": -2.46, "tensor": [[-2.36, -0.24, -0.44], [-0.21, -3.03, -0.92], [-0.36, -1.06, -1.99]]}, {"site": "O3", "mean": -2.27, "tensor": [[-2.29, 0.36, 0.48], [0.43, -2.12, 0.77], [0.16, 0.7, -2.4]]}], "infrared_active_frequencies_cm-1": [30, 73, 95, 127, 131, 134, 136, 157, 169, 179, 196, 215, 216, 232, 280, 283, 298, 306, 308, 321, 344, 361, 372, 404, 416, 443, 446, 469, 482, 552, 566, 581, 587], "permittivity_that_each_adds": null, "other_optical_frequencies_cm-1": [102, 125, 167, 172, 182, 206, 215, 233, 274, 277, 306, 320, 339, 391, 427, 437, 470, 476, 498, 520, 529, 574, 656, 664], "highest_polar_longitudinal_frequency_cm-1": 710}, "structure": {"cell": {"a": 5.482, "b": 5.976, "c": 9.948, "beta": 123.19}, "sites": [["Y", "4e", 0.2126, 0.0372, 0.7198], ["Sr", "2a", 0, 0, 0], ["Rh", "2d", 0.5, 0, 0.5], ["O", "4e", 0.1644, 0.1539, 0.4762], ["O", "4e", 0.2247, 0.7378, 0.3828], ["O", "4e", 0.4273, 0.124, 0.2866]], "relaxed_in": "r²SCAN", "starting_structure": "a guess, made by putting other elements into a known structure and scaling its cell"}, "ground_state": {"method": "r²SCAN", "program": "dft", "energy_above_hull_meV_per_atom": 139, "magnetic_order": "antiferromagnetic"}, "notes_on_the_results": {"notes": ["The static permittivity is too unsure to count as a result. A polar vibration, at 30 cm⁻¹, is too near zero to tell whether the crystal would distort, since for such a vibration a real frequency under 56 cm⁻¹ can't be told from an imaginary one. As calculated, the static permittivity would be 20.9 along b, and from 17.9 to 24.2 in the plane of a and c, with a mean of 21.0. The polar vibrations' mean frequency, weighted by what each adds and taken over inverse squares, is only roughly 73 cm⁻¹.", "The lowest optical vibration's kinetic energy is 63% Sr, 18% Y and 11% O, and the highest one's 100% O.", "Where the gap without exact exchange is narrow or closed, as it is here, HSE06's electronic permittivity can be far off.", "The structure's symmetry forbids piezoelectricity.", "For comparison, the crystal was relaxed again and calculated wholly in PBEsol, with a U of 3.5 eV on Rh. Its volume there is 1.7% smaller. Its gap on the k-mesh is then 0.93 eV. That gives a mean electronic permittivity of 5.79 and a static one of 22.4, with the lowest vibration at 32 cm⁻¹. That relaxation, and any run in PBEsol with phonons or Berry phases, count in this record's times, but not in its values.", "The remaining notes are on the crystal's structure and ground state.", "The crystal's relaxation moved far from the starting structure.", "Without a U, the gap in r²SCAN of a compound with moments on an open d shell can be several times too narrow.", "The ground state leaves out spin–orbit coupling, which is strong on Rh, and can change or remove the moments, and with them the order and any gap."]}, "run_times": {"this_property": ["r²SCAN finite-difference Γ-point phonons with their ground state (40 atoms, 80 k-points, spin-polarised): 31 min on 16 vCPUs (AMD EPYC).", "r²SCAN single point with Berry-phase polarisation, 31 runs (40 atoms, 112 k-points, spin-polarised): 51 s to 6.6 min each on 16 vCPUs, summing to 95 min.", "HSE06 single point (40 atoms, 18 k-points, spin-polarised): 2.0 min on 16 vCPUs (AMD EPYC).", "HSE06 DFPT permittivity and Born charges with their ground state (40 atoms, 18 k-points, further k-points of its own for the field's response, spin-polarised): 20 min on 32 vCPUs (Intel Xeon).", "PBEsol+U single point, 4 runs (40 atoms, spin-polarised): from 13 s (24 k-points) to 23 s (96 k-points) on 16 vCPUs, summing to 69 s.", "PBEsol+U search for the lowest filling of the orbitals (40 atoms, 9 k-points, spin-polarised, light settings): 5.6 min on 4 vCPUs (Intel Xeon).", "PBEsol+U relaxation (40 atoms, 36 k-points, spin-polarised, 7 steps): 31 s on 16 vCPUs (AMD EPYC).", "PBEsol+U single point with band energies, 2 runs (40 atoms, 80 k-points, spin-polarised): 24 s (bands at 10 k-points) and 46 s (bands at 95 k-points) on 16 vCPUs (AMD EPYC).", "PBEsol+U DFPT Γ-point phonons, permittivity and Born charges with their ground state (40 atoms, 48 k-points, further k-points of its own for the field's response, spin-polarised): 27 min on 16 vCPUs (AMD EPYC).", "PBEsol+U DFPT Γ-point phonons with their ground state (40 atoms, 180 k-points, spin-polarised): 54 min on 16 vCPUs (AMD EPYC).", "Together these used 67 vCPU-hours."]}}